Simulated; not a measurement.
{"material": "amorphous Hf₅₈Si₂₄La₁₈ oxide", "family": "amorphous high-κ oxides", "design": {"base": "Hf", "second": "Si", "second_percent": 24, "third": "La", "third_percent": 18, "fourth": null, "fourth_percent": 0, "nitrogen": 0}, "nominal_atomic_percent": {"Hf": 19.93, "La": 6.19, "O": 65.64, "Si": 8.25}, "method": "One cell of this glass, which learned potentials quenched from the melt and DFT then relaxed. One cell's values scatter about the glass's. Springs kept the hot anions from pairing. So fast a quench leaves more disorder than a real glass has, and the composition may really crystallise or unmix. VASP then calculated the cells in r²SCAN+rVV10 at one k-point, without spin. A cell counts as relaxed if no force is over 0.15 eV/Å. A learned potential proposes how the ions follow a strain or a field, and directions in which it slides are pinned. That can leave one cell's modulus a fifth too high. The moduli are Voigt's averages, an upper bound. Neighbours are counted within 1.32 times the cation's usual distance to its three nearest anions, and their means are over the cations. The mean bond length averages each kind of bond's median. The formation energy is from the elements' crystals and molecules, whose runs had their own cutoff and k-meshes, with no correction. The electrons' responses are plain r²SCAN's. The spectrum is of independent electrons on a finer mesh, with the empty bands raised by HSE06's shift. Tauc's line is fitted where α is 30,000 to 200,000 per cm, and no gap is given where it ends well below the cells' lowest transitions. The index is at 633 nm, from ε∞ in a finite field, with that spectrum's dispersion.", "check_against_measurements": {"summary": "Against measurements on dense films and bulk glasses of oxides and oxynitrides, this method's mean error, and its root-mean-square error in a change, were: density 1% low and 5% (45 cases); Young's modulus 18% low and 21% (29 cases); index 1% high and 3% (34 cases); dielectric constant κ 3% low and 37% (76 cases); Tauc gap 13% low and 23% (31 cases, and 1 with no value). Over amorphous materials of all sorts, they were 1% high and 2% for 50 bond lengths, and 1% high and 13% for 53 coordination numbers. No formation energy or thermal conductivity was compared.", "properties": {"density": {"bar": "met", "least_change_taken_as_resolved": "12%"}, "Young's modulus": {"bar": "missed, with an error in a change of 21% (23% among films), against a bar of 11% and 64% for predicting no change", "least_change_taken_as_resolved": "26%"}, "refractive index": {"bar": "missed, with an error in a change of 4.1% among films, against a bar of 3.5% and 19% for predicting no change", "least_change_taken_as_resolved": "7%"}, "dielectric constant κ": {"bar": "missed, with an error in a change of 37% (45% among films), against a bar of 15% and 90% for predicting no change", "least_change_taken_as_resolved": "57%"}, "Tauc gap": {"bar": "missed, with an error in a change of 23%, against a bar of 9% and 39% for predicting no change", "least_change_taken_as_resolved": "26%"}, "mean bond length": {"bar": "missed, with an error in a change of 2.7% among films, against a bar of 2% and 22% for predicting no change", "least_change_taken_as_resolved": "4%"}, "mean coordination number": {"bar": "missed, with an error in a change of 13% (15% among films), against a bar of 10% and 69% for predicting no change", "least_change_taken_as_resolved": "17%"}}}, "atoms_in_the_cell": {"Hf": 20, "La": 6, "O": 65, "Si": 8}, "density_g_per_cm3": 7.179, "youngs_modulus_gpa": 118.075, "mean_coordination": 5.853, "mean_bond_length_angstrom": 2.122, "formation_energy_ev_per_atom": -3.569, "static_dielectric_constant": 14.694, "refractive_index": 1.943, "tauc_gap_ev": 5.931, "bulk_modulus_gpa": 101.445, "shear_modulus_gpa": 45.205, "electronic_dielectric_constant": 3.685, "hse06_gap_between_levels_at_gamma_ev": 5.706, "failures": [], "structure_from_the_learned_potential": {"cubic_cell_side_angstrom": 10.962, "positions_angstrom": {"Hf": [[0.301, 10.87, 3.616], [7.658, 6.793, 10.591], [0.095, 9.084, 9.712], [2.415, 0.625, 9.044], [4.353, 6.358, 9.483], [3.608, 2.271, 0.497], [6.377, 9.0, 5.455], [1.582, 3.903, 8.848], [7.508, 6.48, 3.36], [8.077, 9.833, 1.327], [1.165, 2.44, 6.065], [3.842, 8.92, 7.645], [6.075, 1.551, 5.893], [0.663, 8.311, 6.563], [3.048, 9.07, 0.095], [9.209, 0.229, 6.722], [9.936, 6.188, 8.341], [3.948, 6.657, 4.99], [3.202, 10.49, 4.864], [4.329, 6.016, 1.718]], "La": [[4.293, 3.414, 3.671], [10.758, 6.198, 0.92], [0.548, 5.481, 4.716], [8.689, 2.666, 3.67], [6.721, 5.278, 6.661], [6.251, 10.385, 9.278]], "O": [[2.038, 7.074, 5.576], [1.189, 4.328, 6.899], [0.285, 0.317, 9.404], [9.568, 2.197, 10.543], [5.835, 2.76, 7.419], [7.299, 2.975, 9.576], [2.961, 5.023, 9.445], [9.058, 4.433, 7.507], [7.62, 2.797, 1.247], [4.275, 8.774, 5.597], [1.443, 0.687, 5.116], [10.291, 3.398, 5.311], [5.621, 4.84, 8.82], [7.253, 10.818, 6.078], [10.929, 1.739, 2.765], [9.756, 7.455, 10.128], [3.243, 0.245, 10.839], [0.36, 4.284, 2.322], [6.199, 7.017, 5.086], [10.349, 6.997, 3.272], [8.445, 6.833, 1.546], [8.259, 5.012, 4.378], [7.348, 8.788, 10.7], [5.252, 10.134, 3.918], [2.159, 10.129, 3.245], [6.036, 8.937, 7.386], [1.737, 3.284, 4.281], [10.438, 1.965, 7.317], [5.964, 5.438, 2.761], [9.584, 10.386, 10.919], [4.157, 6.896, 7.535], [4.203, 10.906, 8.125], [10.244, 9.644, 7.419], [6.431, 2.623, 4.343], [9.743, 0.568, 4.845], [8.699, 4.82, 10.891], [4.814, 2.344, 9.819], [2.225, 9.678, 6.548], [5.754, 6.337, 0.079], [3.214, 7.016, 0.33], [4.003, 4.15, 1.18], [2.409, 2.259, 2.124], [1.999, 2.408, 10.181], [9.738, 9.554, 2.622], [8.583, 0.471, 8.73], [4.663, 4.873, 5.522], [2.139, 9.504, 9.16], [10.911, 9.083, 4.76], [4.194, 1.264, 5.25], [1.038, 8.638, 0.414], [4.469, 8.531, 9.616], [4.577, 9.571, 1.305], [6.778, 8.674, 2.49], [6.977, 0.372, 0.29], [3.126, 5.606, 3.411], [5.201, 1.744, 1.796], [7.644, 0.575, 2.584], [0.075, 4.979, 9.56], [10.304, 6.73, 6.394], [8.165, 2.258, 6.272], [2.273, 2.105, 7.657], [4.403, 7.721, 3.112], [8.335, 8.256, 4.551], [0.638, 7.556, 8.441], [7.918, 6.534, 8.56]], "Si": [[6.73, 1.409, 1.511], [8.334, 3.271, 10.771], [9.778, 8.4, 3.818], [9.718, 0.713, 9.889], [5.814, 3.243, 8.973], [9.447, 3.141, 6.696], [5.203, 9.071, 2.664], [1.103, 2.917, 2.768]]}}, "structure_relaxed_by_dft": {"cubic_cell_side_angstrom": 10.945, "positions_angstrom": {"Hf": [[0.303, 10.848, 3.595], [7.651, 6.77, 10.579], [0.091, 9.075, 9.683], [2.414, 0.629, 9.028], [4.351, 6.353, 9.461], [3.592, 2.268, 0.5], [6.374, 8.985, 5.427], [1.582, 3.894, 8.824], [7.468, 6.465, 3.344], [8.062, 9.813, 1.331], [1.162, 2.422, 6.051], [3.842, 8.909, 7.628], [6.059, 1.545, 5.893], [0.664, 8.296, 6.55], [3.038, 9.06, 0.093], [9.19, 0.22, 6.715], [9.927, 6.181, 8.326], [3.946, 6.651, 5.009], [3.194, 10.475, 4.843], [4.294, 6.019, 1.718]], "La": [[4.278, 3.413, 3.663], [10.78, 6.207, 0.907], [0.567, 5.466, 4.702], [8.674, 2.657, 3.678], [6.721, 5.259, 6.647], [6.253, 10.34, 9.259]], "O": [[2.03, 7.073, 5.578], [1.192, 4.32, 6.879], [0.291, 0.323, 9.391], [9.568, 2.209, 10.527], [5.821, 2.763, 7.409], [7.287, 2.969, 9.567], [2.973, 5.007, 9.41], [9.06, 4.417, 7.52], [7.614, 2.797, 1.249], [4.271, 8.766, 5.581], [1.443, 0.676, 5.093], [10.277, 3.385, 5.316], [5.623, 4.843, 8.818], [7.237, 10.796, 6.071], [10.892, 1.732, 2.747], [9.733, 7.45, 10.097], [3.241, 0.241, 10.824], [0.365, 4.281, 2.296], [6.187, 6.995, 5.071], [10.392, 7.005, 3.252], [8.432, 6.841, 1.551], [8.258, 5.007, 4.349], [7.332, 8.767, 10.694], [5.235, 10.125, 3.907], [2.153, 10.097, 3.217], [6.028, 8.905, 7.36], [1.717, 3.268, 4.265], [10.425, 1.943, 7.313], [5.924, 5.412, 2.759], [9.569, 10.374, 10.909], [4.146, 6.884, 7.502], [4.212, 10.894, 8.105], [10.227, 9.625, 7.441], [6.415, 2.629, 4.349], [9.739, 0.577, 4.846], [8.692, 4.83, 10.869], [4.789, 2.348, 9.8], [2.219, 9.67, 6.54], [5.739, 6.337, 0.095], [3.19, 6.994, 0.307], [3.944, 4.155, 1.183], [2.4, 2.229, 2.126], [1.995, 2.404, 10.162], [9.718, 9.542, 2.618], [8.565, 0.479, 8.722], [4.658, 4.862, 5.533], [2.14, 9.49, 9.142], [10.886, 9.087, 4.767], [4.182, 1.268, 5.242], [1.029, 8.618, 0.411], [4.462, 8.511, 9.596], [4.588, 9.548, 1.283], [6.768, 8.651, 2.509], [6.961, 0.369, 0.295], [3.109, 5.597, 3.436], [5.189, 1.76, 1.796], [7.628, 0.576, 2.598], [0.098, 4.994, 9.557], [10.278, 6.727, 6.378], [8.143, 2.249, 6.271], [2.27, 2.098, 7.643], [4.384, 7.711, 3.111], [8.33, 8.225, 4.543], [0.651, 7.542, 8.427], [7.899, 6.522, 8.541]], "Si": [[6.718, 1.409, 1.515], [8.328, 3.275, 10.757], [9.773, 8.384, 3.811], [9.708, 0.718, 9.88], [5.804, 3.241, 8.961], [9.431, 3.122, 6.701], [5.19, 9.057, 2.656], [1.091, 2.905, 2.75]]}}, "run_times": ["melt and quench on the learned potential PET-MAD-S 1.6 (with VASP's single points, to correct its pressure), 6 runs (96 to 102 atoms): 6,900 to 11,826 s each on 4 vCPUs (AMD EPYC).", "r²SCAN+rVV10 relaxation in VASP, 6 runs (96 to 102 atoms): 470 to 3,016 s each on 16 vCPUs (AMD EPYC, Intel Xeon).", "r²SCAN response to a field in VASP, 4 runs (99 to 102 atoms): 1,252 to 2,500 s each on 16 vCPUs (AMD EPYC, Intel Xeon).", "r²SCAN+rVV10 force constants in VASP, 4 runs (99 to 102 atoms): 678 to 1,124 s each on 16 vCPUs (AMD EPYC, Intel Xeon).", "r²SCAN+rVV10 elastic constants in VASP, 6 runs (96 to 102 atoms): 1,005 to 2,796 s each on 16 vCPUs (AMD EPYC, Intel Xeon).", "HSE06 levels in VASP, 4 runs (99 to 102 atoms): 224 to 412 s each on 16 vCPUs (AMD EPYC, Intel Xeon).", "r²SCAN optical spectrum in VASP, 4 runs (99 to 102 atoms): 648 to 1,313 s each on 16 vCPUs (AMD EPYC, Intel Xeon)."]}